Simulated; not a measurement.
{"formula": "CaIrAlSi2", "space_group": "I-4m2", "property": "orbital make-up of the electronic states", "method": {"name": "r²SCAN, with Löwdin's projections of the states", "program": "our DFT code", "known_error": "In our tests on 61 crystals, our DFT code and VASP agreed within 0.05 eV on a centre and 1 point on a share nine times in ten, but another choice of orbitals often changes a share by 10 to 60% of itself, and typically moves a centre by 0.1 eV, or by 0.3 for an early metal's d and 0.7 for a metal's p."}, "notes": ["Our DFT code projects the states on free atoms' orbitals, made orthogonal by Löwdin's method, and our own script averages over energy, so counts and shares are approximate.", "A shell's centre is the mean energy of the middle 80% of its filled states, over all its element's atoms, and its marks are the means around their 10% and 90% points. Its count includes its share of the bonds, so a formally empty shell has one too.", "Energies are from the Fermi level, and states are counted down to −12 eV, or −17 for Al 3p and Si 3p. A shell may have gaps between its marks, so its centre is a mean and needn't be a level. Weight in a distant band can pull a mark far out, and the centre too.", "Densities of states are of both spins, and are converged to about 5%, except beside narrow peaks and in dips. Those at the Fermi level are averaged over about 0.1 eV, so beside a steep edge they take in its tail.", "The rest of the states lies in shells that aren't named, such as most elements' outer s, or in no orbital, as between the atoms. Most metals' empty p shells aren't projected on, so their neighbours' counts and shares take in part of that weight.", "The empty d shell of Ca is projected on for the shares, and not for the counts.", "The d shell of Ca is wide enough to take in part of the neighbours' states, so its weight at the Fermi level can be too high.", "These states are calculated without spin–orbit coupling, which would split Ir 5d."], "structure": {"cell": {"a": 3.977, "c": 10.646}, "sites": [["Ca", "2a", 0, 0, 0], ["Ir", "2c", 0, 0.5, 0.25], ["Al", "2d", 0, 0.5, 0.75], ["Si", "4e", 0, 0, 0.3871]], "relaxed_in": "r²SCAN", "starting_structure": "a calculated one from the Alexandria database"}, "values": {"filled_shells": {"Ir 5d": {"electrons_per_atom": 8.3, "centre_eV": -3.17, "lower_mark_eV": -5.5, "upper_mark_eV": -1.0}, "Al 3p": {"electrons_per_atom": 2.3, "centre_eV": -4.78, "lower_mark_eV": -9.8, "upper_mark_eV": -1.2}, "Si 3p": {"electrons_per_atom": 3.2, "centre_eV": -3.8, "lower_mark_eV": -7.2, "upper_mark_eV": -0.8}}, "states_at_the_fermi_level_per_eV_per_atom": 0.25, "mean_states_per_eV_per_atom_in_ranges_from_the_fermi_level": {"−1.5 to 0 eV": 0.46, "−0.3 to 0 eV": 0.4, "0 to 0.3 eV": 0.22, "0 to 1.5 eV": 0.23}, "shares_at_the_fermi_level_percent": {"Ir 5d": 31, "Si 3p": 30, "Ca 3d": 20, "Al 3p": 7, "the rest": 12}, "states_at_the_fermi_level_per_eV_per_atom_of_its_element": {"Ca 3d": 0.25, "Ir 5d": 0.38, "Al 3p": 0.089, "Si 3p": 0.19}}, "ground_state": {"method": "r²SCAN", "program": "our DFT code", "energy_above_hull_meV_per_atom": 30, "magnetic_order": "none"}, "notes_on_the_results": {"notes": ["Within 1.5 eV of the Fermi level the density of states, per eV and atom and averaged over about 0.1 eV, is highest (0.58) at −0.30 eV. It stays above half of that from −2.23 to −0.08 eV, which reaches beyond those 1.5 eV. Within 1.5 eV of the Fermi level it is lowest (0.18) at +1.05 eV."]}, "run_times": {"this_property": ["Our DFT code, r²SCAN single point with density of states, 2 runs (5 atoms, 10×10×10 k-mesh, 18×18×18 k-mesh for the density of states): 39 to 67 s each on 4 vCPUs (AMD EPYC).", "Of these, the runs added for the analysis of the shells (methods run: r²SCAN) used 4.5 vCPU-minutes.", "Of these, the runs added for the analysis of the Fermi level (methods run: r²SCAN) used 2.6 vCPU-minutes.", "A calculation may also rest on runs that weren't added for it."]}}